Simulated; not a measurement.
{"formula": "MnV2Se4S2", "space_group": "R3m", "property": "magnetic ground state among collinear orders", "method": {"name": "r²SCAN+rVV10", "program": "dft", "known_error": "On metals of V to Ni other than oxides and halides in our tests, it told rightly whether a magnet has a net moment or is an antiferromagnet in 82 of 96, made strong magnets' net moments 14% too large on average, and gave moments to 13 of 22 that have no magnetic order. Its competing phases and elements may have used any of our builds. Put on one zero, their energies agreed within 0.13 meV per atom in nine of ten, but about one magnetic run in fifty ended in another state."}, "notes": ["The moments are spins alone, and a site's is that within a sphere whose radius is about 0.4 of its atom's shortest bond.", "A label such as V2 counts that element's sites, in the structure's order.", "The polarisation is averaged over about 0.1 eV.", "In our tests, without rVV10, r²SCAN made most magnetic metals' net moments too large, a few by over half. A weak moment can be several times too large, and even a large one may not be real.", "Without a U, r²SCAN+rVV10 can turn an insulating sulfide or selenide with moments into a metal, as r²SCAN did GaV₄S₈ in our tests, though most such metals had no gap in HSE06 either."], "caution": "Some of these results are doubtful; see the notes after them.", "structure": {"cell": {"a": 3.332, "c": 55.571}, "sites": [["Mn", "3a", 0, 0, 0], ["V", "3a", 0, 0, 0.2239], ["V", "3a", 0, 0, 0.775], ["Se", "3a", 0, 0, 0.08], ["Se", "3a", 0, 0, 0.1369], ["Se", "3a", 0, 0, 0.8621], ["Se", "3a", 0, 0, 0.919], ["S", "3a", 0, 0, 0.3082], ["S", "3a", 0, 0, 0.3585]], "relaxed_in": "r²SCAN+rVV10", "starting_structure": "a calculated one from the Alexandria database"}, "values": {"magnetic_order": "ferrimagnetic", "kind_of_order_is_decided_in_this_method": false, "net_moment_μB_per_formula_unit": 3.0, "magnetisation_T": 0.2, "site_moments_μB": {"Mn": 3.26, "V2": 1.03, "V1": -1.05, "Se3": 0.09, "Se4": 0.09, "Se1": -0.1, "Se2": -0.1, "S2": -0.19, "S1": -0.19}, "spin_polarisation_at_fermi_level_percent": 78, "whole_band_gap_of_the_insulating_spin_eV": 0.35, "list_of_orders": [{"order": "the ground state's order (spins opposed in none of the Mn–Mn pairs at 3.33 Å, none of the Mn–V2 pairs at 6.32 Å, all of the Mn–V1 pairs at 6.38 Å and all of the V1–V2 pairs at 6.70 Å)", "energy_meV_per_magnetic_atom": -1.5}, {"order": "spins opposed in none of the Mn–Mn pairs at 3.33 Å, none of the Mn–V2 pairs at 6.32 Å, all of the Mn–V1 pairs at 6.38 Å and none of the V1–V2 pairs at 6.70 Å", "energy_meV_per_magnetic_atom": -1.1}, {"order": "Mn opposed to V (spins opposed in none of the Mn–Mn pairs at 3.33 Å, all of the Mn–V2 pairs at 6.32 Å, all of the Mn–V1 pairs at 6.38 Å and none of the V1–V2 pairs at 6.70 Å)", "energy_meV_per_magnetic_atom": -0.4}, {"order": "parallel spins", "energy_meV_per_magnetic_atom": 0}]}, "ground_state": {"method": "r²SCAN+rVV10", "program": "dft", "energy_above_hull_meV_per_atom": 134}, "notes_on_the_results": {"notes": ["By their coarse meshes of k-points, the list's energies can be several meV off.", "The crystal's relaxation began in space group P3m1 with 9 atoms in the primitive cell, and didn't keep that symmetry.", "The magnetic order is undecided, since the lowest states are too close to rank with confidence. One of them has opposed spins and no net moment, and the values are for another. Spins are parallel out to 6.32 Å, and opposed in all of the Mn–V1 pairs at 6.38 Å and in none of the Mn–Mn pairs at 6.66 Å.", "This is the lowest state found from 43 collinear starts. The list's distances and energies, per Mn or V atom, are from rougher runs with fewer k-points, on one structure close to the final one. With the two compared states relaxed and with the full k-points, this state lies 1.7 meV per Mn or V atom below parallel spins. With the full k-points, and relaxed, the order of another kind that might have come closest (at −1.1 in the rougher runs) lies 0.5 meV per Mn or V atom above this state. The list leaves out further states, from +0.4 up.", "Parallel spins gain 26 meV per Mn or V atom on leaving the crystal's symmetry, under which the electrons share a degenerate level's orbitals equally. That comes from filling some of those orbitals rather than others, together with the distortion, and mostly from the filling if the atoms hardly move. The comparison of the orders allows for it.", "It is a half-metal, with its gap in the minority spin. The polarisation's average reaches an edge of that gap, so the polarisation isn't a half-metal's 100% in the other spin, and the crystal may only be near one."]}}